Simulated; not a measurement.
{"formula": "SrLaAlO4", "space_group": "I4mm", "property": "lattice thermal conductivity", "of": {"temperature_K": 300}, "method": {"name": "the phonons' Boltzmann equation with three-phonon, four-phonon and isotope scattering, and wave-like tunnelling between branches, on forces from r²SCAN", "program": "The DFT code, phono3py 4.13 and FourPhonon 1.3, with our own scripts for the force constants", "known_error": "In our test of r²SCAN near 300 K on 44 crystals that are bonded in three dimensions, it lay typically 13% above single crystals' measured values and 50% above polycrystals', and one in ten was off by a factor of 2."}, "notes": ["The crystal is taken as perfectly ordered, and any mixing of its elements on one kind of site, as in a solid solution, would usually lower the conductivity, and greatly if their masses differ widely.", "The conductivity is a mean over directions, for the perfect lattice as it is at 0 K, whether or not that survives to this temperature.", "The force constants were fitted to the forces in 148 randomly displaced supercells, with Born charges found by perturbation theory with r²SCAN.", "The strongest bonds set the cubic forces' share, which says little of a loosely held atom.", "The carriers' medians are weighted by the heat that each mode carries, and that of the free path needn't be the product of the other two. These medians follow whichever modes still carry the heat, so more scattering can raise them.", "Branches are counted from the lowest at each wavevector.", "The phonons' mesh has 1,690 wavevectors, and a listed mode's share of the heat is that of all its equivalent wavevectors together. The modes nearest Γ also stand for the longer waves that the mesh misses, so their shares, and those of the lowest frequencies, depend on the mesh.", "Tunnelling between branches is in the conductivity, and is left out of the shares of the heat and of the medians.", "An element's sites are numbered in the order in which the structure lists them.", "Wavevectors q are in the reciprocal axes of the conventional cell.", "The remaining notes are on the crystal's structure and ground state.", "The gap in r²SCAN is typically 20 to 30% too narrow, by our tests."], "structure": {"cell": {"a": 3.766, "c": 12.512}, "sites": [["Sr", "2a", 0, 0, 0], ["La", "2a", 0, 0, 0.2838], ["Al", "2a", 0, 0, 0.6365], ["O", "2a", 0, 0, 0.4795], ["O", "2a", 0, 0, 0.8028], ["O", "4b", 0, 0.5, 0.1461]], "relaxed_in": "r²SCAN", "starting_structure": "a calculated one from the Materials Project"}, "values": {"conductivity_W_per_m_K": 9.4, "conductivity_by_axis_W_per_m_K": {"a": 10, "b": 10, "c": 8.2}, "isotopically_pure_conductivity_W_per_m_K": 9.5, "conductivity_in_100_nm_grains_W_per_m_K": 5.8, "conductivity_by_axis_within_one_100_nm_grain_W_per_m_K": {"a": 6.4, "b": 6.4, "c": 4.5}, "frequency_below_which_heat_is_carried_in_100_nm_grains_cm-1": {"50%": 109, "90%": 454}, "percent_of_heat_by_the_lowest_three_branches_in_100_nm_grains": 55, "lattice_thermal_diffusivity_mm2_per_s": 3.6, "isochoric_heat_capacity_MJ_per_m3_K": 2.59, "heat_carriers": {"median_free_path_nm": 52, "median_speed_km_per_s": 3.6, "median_lifetime_ps": 13, "percent_of_heat_capacity_that_carries_half_the_heat": 0.69}, "frequency_below_which_heat_is_carried_cm-1": {"50%": 70, "90%": 394}, "percent_of_heat_by_frequency_cm-1": {"0 to 50": 30, "50 to 100": 36, "100 to 150": 11, "150 to 200": 5, "200 to 250": 2, "250 to 300": 3, "300 to 350": 2, "350 to 400": 3, "400 to 450": 3, "450 to 500": 3, "over 500": 4}, "percent_of_heat_by_branch": {"1": 21, "2": 29, "3": 21, "4": 1, "5": 7, "6": 1, "7 to 21": 19}, "modes_that_carry_the_most_heat": [{"branch": 3, "at": "q = (1/13, 0, 1/5)", "equivalent_wavevectors": 8, "frequency_cm-1": 59, "speed_km_per_s": 6.7, "lifetime_ps": 34, "percent_of_heat": 5.8}, {"branch": 1, "at": "q = (1/13, 0, 0)", "equivalent_wavevectors": 4, "frequency_cm-1": 27, "speed_km_per_s": 4.0, "lifetime_ps": 110, "percent_of_heat": 4.2}, {"branch": 3, "at": "q = (1/13, 0, 0)", "equivalent_wavevectors": 4, "frequency_cm-1": 45, "speed_km_per_s": 6.5, "lifetime_ps": 40, "percent_of_heat": 4.2}, {"branch": 2, "at": "q = (1/13, 0, 1/5)", "equivalent_wavevectors": 8, "frequency_cm-1": 36, "speed_km_per_s": 4.0, "lifetime_ps": 58, "percent_of_heat": 3.6}, {"branch": 2, "at": "q = (1/13, 0, 0)", "equivalent_wavevectors": 4, "frequency_cm-1": 30, "speed_km_per_s": 4.2, "lifetime_ps": 62, "percent_of_heat": 2.7}, {"branch": 2, "at": "q = (0, 0, 1/5)", "equivalent_wavevectors": 2, "frequency_cm-1": 21, "speed_km_per_s": 3.9, "lifetime_ps": 190, "percent_of_heat": 2.5}, {"branch": 1, "at": "q = (0, 0, 1/5)", "equivalent_wavevectors": 2, "frequency_cm-1": 21, "speed_km_per_s": 3.9, "lifetime_ps": 190, "percent_of_heat": 2.5}, {"branch": 2, "at": "q = (1/13, 1/13, 1/5)", "equivalent_wavevectors": 8, "frequency_cm-1": 41, "speed_km_per_s": 3.6, "lifetime_ps": 44, "percent_of_heat": 2.1}], "heat_capacity_weighted_anharmonic_linewidth_percent_of_frequency": 2.2, "cubic_forces_at_classical_thermal_displacements_percent_of_harmonic": 11, "four_phonon_percent_of_heat_carrying_phonons_scattering": 6, "tunnelling_percent_of_conductivity": 4}, "measured": ["Measured on SrLaAlO4 (I4/mmm): thermal conductivity 6.1 W/(m K) (single crystal, Yb-doped laser crystal)."], "ground_state": {"method": "r²SCAN", "program": "dft", "energy_above_hull_meV_per_atom": 5, "magnetic_order": "none"}, "notes_on_the_results": {"notes": ["The conductivity would be 6% higher without four-phonon scattering, and 1% lower in the relaxation-time approximation.", "Our own correction for the longest sound waves, which phono3py's mesh samples poorly, gives 13% of the conductivity.", "The grains' walls are taken to scatter every phonon. The conductivity in grains includes 0.40 W/(m K) of tunnelling, which was calculated again with the walls' scattering added to the modes' widths. The values by axis within one grain include tunnelling.", "Tunnelling isn't calculated again for the mean values without four-phonon scattering and with one isotope of each element, but is held at 0.40 W/(m K).", "By the fitted force constants, the lowest optical mode at Γ is 123 cm⁻¹, moving the atoms mostly perpendicular to c, with 49% of its kinetic energy on La and 46% on Sr; and the lowest mode of the waves that double the cell, at the zone-boundary point q = (0, 0, 1), is 79 cm⁻¹, moving the atoms mostly perpendicular to c, with 63% of its kinetic energy on La, 16% on Sr and 14% on O (10% on O3). A mode can be low because its atoms are heavy, so these shares needn't show which atom is held most loosely.", "A separate calculation of its harmonic spectrum, by frozen waves, found no imaginary mode at its own wavevectors.", "The remaining notes are on the crystal's structure and ground state.", "The crystal lies 5 meV per atom above another structure of this formula, one from our own calculations in space group C2/m."]}, "run_times": {"this_property": ["Drawing of randomly displaced supercells: 1 s on 4 vCPUs (Intel Xeon).", "r²SCAN single point, 152 runs: from 7 s (21 atoms, 12 k-points) to 28 s (35 atoms, 12 k-points) on 4 vCPUs (AMD EPYC), summing to 35 min.", "r²SCAN DFPT permittivity and Born charges with their ground state (7 atoms, 100 k-points, further k-points of its own for the field's response): 21 s on 4 vCPUs (AMD EPYC).", "phono3py and FourPhonon, phonon Boltzmann transport with three-phonon scattering and randomly sampled four-phonon processes, after a fit of force constants to given forces (7 atoms, 1,690 three-phonon q-points): 4.3 min on 16 vCPUs (AMD EPYC).", "Together these used 3.5 vCPU-hours."]}}